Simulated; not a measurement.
{"formula": "ScNb2Pd9", "space_group": "P4/mmm", "property": "orbital make-up of the electronic states", "method": {"name": "r²SCAN, with Löwdin's projections of the states", "program": "our DFT code", "known_error": "In our tests on 61 crystals, our DFT code and VASP agreed within 0.05 eV on a centre and 1 point on a share nine times in ten, but another choice of orbitals often changes a share by 10 to 60% of itself, and typically moves a centre by 0.1 eV, or by 0.3 for an early metal's d and 0.7 for a metal's p."}, "notes": ["Our DFT code projects the states on free atoms' orbitals, made orthogonal by Löwdin's method, and our own script averages over energy, so counts and shares are approximate.", "A shell's centre is the mean energy of the middle 80% of its filled states, over all its element's atoms, and its marks are the means around their 10% and 90% points. Its count includes its share of the bonds, so a formally empty shell has one too.", "Energies are from the Fermi level, and states are counted down to −12 eV, or −17 for Sc 3d and Nb 4d. A shell may have gaps between its marks, so its centre is a mean and needn't be a level. Weight in a distant band can pull a mark far out, and the centre too.", "Densities of states are of both spins, and are converged to about 5%, except beside narrow peaks and in dips. Those at the Fermi level are averaged over about 0.1 eV, so beside a steep edge they take in its tail.", "The rest of the states lies in shells that aren't named, such as most elements' outer s, or in no orbital, as between the atoms. Most metals' empty p shells aren't projected on, so their neighbours' counts and shares take in part of that weight.", "The d shell of Sc is wide enough to take in part of the neighbours' states, so its weight in the filled states and at the Fermi level can be too high."], "caution": "The crystal's structure or ground state is in some doubt; see the notes after the results.", "values": {"filled_shells": {"Sc 3d": {"electrons_per_atom": 1.7, "centre_eV": -3.42, "lower_mark_eV": -5.5, "upper_mark_eV": -1.3}, "Nb 4d": {"electrons_per_atom": 4.0, "centre_eV": -3.57, "lower_mark_eV": -6.0, "upper_mark_eV": -0.5}, "Pd 4d": {"electrons_per_atom": 9.2, "centre_eV": -3.91, "lower_mark_eV": -5.7, "upper_mark_eV": -2.0}}, "states_at_the_fermi_level_per_eV_per_atom": 0.64, "mean_states_per_eV_per_atom_in_ranges_from_the_fermi_level": {"−1.5 to 0 eV": 0.38, "−0.3 to 0 eV": 0.34, "0 to 0.3 eV": 1.18, "0 to 1.5 eV": 1.14}, "shares_at_the_fermi_level_percent": {"Nb 4d": 61, "Pd 4d": 26, "Sc 3d": 3, "the rest": 11}, "states_at_the_fermi_level_per_eV_per_atom_of_its_element": {"Sc 3d": 0.2, "Nb 4d": 2.33, "Pd 4d": 0.22}}, "structure": {"cell": {"a": 3.943, "c": 11.908}, "sites": [["Sc", "1a", 0, 0, 0], ["Nb", "2g", 0, 0, 0.3308], ["Pd", "1c", 0.5, 0.5, 0], ["Pd", "2e", 0, 0.5, 0.5], ["Pd", "2h", 0.5, 0.5, 0.3361], ["Pd", "4i", 0, 0.5, 0.1713]], "relaxed_in": "r²SCAN", "starting_structure": "a calculated one from the Alexandria database"}, "ground_state": {"method": "r²SCAN", "program": "our DFT code", "energy_above_hull_meV_per_atom": 60, "magnetic_order": "ferromagnetic", "kind_of_order_is_decided_in_this_method": false}, "notes_on_the_results": {"notes": ["Within 1.5 eV of the Fermi level the density of states, per eV and atom and averaged over about 0.1 eV, is highest (1.51) at +0.30 eV. It stays above half of that from +0.03 to +1.38 eV. Within 1.5 eV of the Fermi level it is lowest (0.096) at −0.65 eV.", "The remaining notes are on the crystal's structure and ground state.", "The magnetic order is undecided, since the lowest states are too close to rank with confidence. DFT often gives a metal weak moments that the real one lacks, so this one's may not be real."]}, "run_times": {"this_property": ["Our DFT code, r²SCAN single point with density of states (12 atoms, 243 k-points, 1,734-point k-mesh for the density of states, spin-polarised): 63 s on 16 vCPUs (Intel Xeon)."]}}